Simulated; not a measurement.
{"formula": "Zr4PdAg", "space_group": "Cmmm", "property": "Bader charges", "method": {"name": "r²SCAN, with Bader's analysis of the density", "program": "our DFT code", "known_error": "In our tests on over 100 crystals, our DFT code's and VASP's mean charges of an element differed by 0.01 e in the median, and by about 0.3 e at most, in perchlorates, where our DFT code's match a calculation with all the electrons."}, "notes": ["A Bader charge is not an oxidation state: in a salt it's usually smaller, and in an alloy it also counts how the atoms share the space.", "Our own script averages the atoms' charges, and gives any maximum of the density on a bond between two like atoms of a non-metal or metalloid to those atoms.", "Electrons between the atoms, as in an electride, count as an atom's unless the density has a maximum there."], "caution": "Some of these results are doubtful; see the notes after them.", "values": {"mean_charges_e": {"Zr": null, "Pd": -1.47, "Ag": -1.13}, "mean_basin_volumes_Å3": {"Zr": 18.5, "Pd": 24.2, "Ag": 22.9}, "electrons_outside_the_atoms_per_formula_unit": null}, "structure": {"cell": {"a": 4.586, "b": 11.774, "c": 4.591}, "sites": [["Zr", "4i", 0, 0.3407, 0], ["Zr", "4j", 0, 0.1606, 0.5], ["Pd", "2a", 0, 0, 0], ["Ag", "2c", 0.5, 0, 0.5]], "relaxed_in": "r²SCAN", "starting_structure": "a calculated one from the Open Quantum Materials Database"}, "ground_state": {"method": "r²SCAN", "program": "our DFT code", "energy_above_hull_meV_per_atom": 12, "magnetic_order": "none"}, "notes_on_the_results": {"notes": ["The density has maxima away from the nuclei, whose 0.58 electrons per formula unit belong to no atom.", "Some are so faint that a small change of the density could remove them. Zr has +0.79 e with them and about +0.65 without, so its charge is not settled.", "The basins leave out 2% of the cell, where the density is under 0.001 electrons per bohr³ or belongs to no atom.", "The remaining notes are on the crystal's structure and ground state.", "The crystal lies 12 meV per atom above another structure of this formula, one from OQMD in space group P4/mmm."]}, "run_times": {"this_property": ["Our DFT code, r²SCAN single point with Bader charges (6 atoms, 864 k-points): 47 s on 4 vCPUs (AMD EPYC)."]}}